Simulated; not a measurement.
{"formula": "Ru2MnGe", "space_group": "Fm-3m", "property": "relaxed structure and ground state", "method": {"name": "revPBE+D3", "program": "dft", "in_general": "The crystal is relaxed with density functional theory in a plane-wave PAW code, using revPBE+D3, with spin. That is revPBE, a GGA functional, with the D3(BJ) correction for dispersion forces. DFT starts from a learned potential's guess (PET-MAD or PET-OMat) where that lies near the starting structure, and from the starting structure too where the guess goes far. A few collinear magnetic orders are tried wherever a moment survives, and the relaxation keeps the starting symmetry unless such an order lowers it. All this is at 0 K, for perfectly ordered crystals, without zero-point energy, spin–orbit coupling or a Hubbard U."}, "structure": {"cell": {"a": 5.924}, "sites": [["Ru", "8c", 0.25, 0.25, 0.25], ["Mn", "4a", 0, 0, 0], ["Ge", "4b", 0.5, 0.5, 0.5]], "relaxed_in": "revPBE+D3", "starting_structure": "a calculated one from the Materials Cloud three-dimensional crystals database, as copied in the data set Massive Atomic Diversity", "before_relaxation": {"space_group": "Fm-3m", "cell": {"a": 5.924}, "sites": [["Ru", "8c", 0.25, 0.25, 0.25], ["Mn", "4a", 0, 0, 0], ["Ge", "4b", 0.5, 0.5, 0.5]]}}, "values": {"volume_Å3_per_atom": 13.0, "density_g_per_cm3": 10.53, "formation_energy_eV_per_atom": -0.332, "band_gap_eV": 0.0, "magnetic_order": "antiferromagnetic", "net_spin_moment_μB_per_formula_unit": 0.0, "largest_atomic_spin_moment_μB": 2.97}, "notes_on_the_results": {"notes": ["Relaxed Ru₂MnGe: space group Fm-3m, 4 atoms in the primitive cell, 13.00 Å³ per atom, 10.53 g/cm³", "Neighbours: Ru has 4 Mn at 2.57 Å, 4 Ge at 2.57 Å and 6 Ru at 2.96 Å. Mn has 8 Ru at 2.57 Å and 6 Ge at 2.96 Å. Ge has 8 Ru at 2.57 Å and 6 Mn at 2.96 Å.", "Formation energy: −0.332 eV per atom, from hcp Ru (space group P6_3/mmc), antiferromagnetic γ-Mn (space group I4/mmm, not its usual form) and Ge (space group Fd-3m).", "Magnetism: antiferromagnetic, with no net moment. Spins are opposed in half of the Mn–Mn pairs at 4.19 Å and in all at 5.92 Å. The spins form alternating (111) layers, 3.4 Å apart. The moments within atomic spheres, whose radii are about 0.4 of each atom's shortest bond and so grow with it, are Ru ±0.08, Mn ±2.97 μB.", "This is the lowest state found from five collinear starts. On the structure relaxed from parallel spins, rougher runs with fewer k-points give the states these energies in meV per Mn, by the share of Mn–Mn pairs that are opposed: this order (half at 4.19 Å and all at 5.92 Å), −31; parallel, 0; 2/3 at 4.19 Å and none at 5.92 Å, +53; 2/3 at 4.19 Å and 1/3 at 5.92 Å, +72. With each relaxed and with the full k-points, this state lies 32 meV per Mn below parallel spins. The list leaves out the state without moments, which lies at +1119.", "Band gap (revPBE+D3): none, so it is a metal. The density of states at the Fermi level, averaged over about 0.1 eV, is 0.62 per eV per atom."]}, "run_times": {"this_calculation": ["revPBE+D3 single point, 9 runs: from 3 s (4 atoms, 6×6×6 k-mesh, spin-polarised) to 12 s (16 atoms, 216 k-points, spin-polarised, light settings) on 4 vCPUs (AMD EPYC), summing to 56 s.", "revPBE+D3 relaxation, 2 runs (4 atoms, spin-polarised): 6 s (9×9×9 k-mesh, 5 steps) and 11 s (16×16×16 k-mesh, 4 steps) on 4 vCPUs (AMD EPYC).", "revPBE+D3 relaxation (8 atoms, 392 k-points, spin-polarised, 4 steps): 12 s on 16 vCPUs (Intel Xeon).", "revPBE+D3 single point with band energies (8 atoms, 864 k-points, bands at 213 k-points, spin-polarised): 17 s on 16 vCPUs (AMD EPYC).", "s-dftd3, D3 dispersion energies at several volumes (4 atoms): 1 s on 4 vCPUs (Intel Xeon).", "Together these used 13 vCPU-minutes."]}}